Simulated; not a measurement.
{"material": "amorphous SiO₂/largely crystalline HfO₂ with an oxide layer of W, at 10.9×10¹⁴ cations/cm²", "family": "thinner and thicker dipole layers between amorphous silica and largely crystalline hafnia", "design": {"dopant": "W", "codopant": null, "share": 50, "cations": 12}, "added_cations_1e14_per_cm2": {"W": 10.88}, "method": "Learned potentials made this structure. NEP89 quenched the two films, and PET-MAD relaxed them, and then, with every mass set to 25 u, melted the middle of the stack at 5000 K, held it at 3200 K for 4.5 ps, cooled it to 1400 K in 9 ps and then to 100 K, and relaxed it. r²SCAN at 500 eV (PAW, Γ point, dipole correction) then relaxed it for up to 12 steps, towards 0.12 eV/Å. Atoms tagged 0 stayed where the potentials put them, and those tagged 2 moved as one body. The undoped stacks' and crystalline oxides' values were calculated beforehand in the DFT code, with the same PAW files. A threshold shift is the vacuum step of a blank, which is the same stack with a layer of HfO₂, less this stack's. Each film's order is measured by the strongest Bragg peak of its outermost 12 cations, which is 1 in a perfect crystal. With only that many atoms, even a glass has a sizeable peak by chance. They are mostly atoms that are held during the melt, so either film can be less ordered nearer the layer. A cell counts only if a chain of bonds to oxygen joins the silica to the hafnia. By our own rule, a bond is within 1.25 times the sum of two covalent radii, or 3.1 Å for Ag, Cd, Hg, Tl, Pb, Bi and Po. This test wasn't applied to the blank's cells, or to those of the check against measurements. The blank's layer has as many cations as this one. What HSE06 adds to the blank is taken from a blank with eight.", "check_against_measurements": "At this dose the method failed its check. With La, Al and Y, mean shifts from the blank were 0.37 V off, where predicting no shift gives 0.29, though the three came out in the measured order. From the stack with no layer, which wasn't the check's zero, they were 0.20 V off. The measured values were interpolated or scaled from other doses, and the other elements and quantities are unchecked at this one. No measured shift was compared for W.", "limits": "There is no silicon channel, gate metal or fixed charge, and the layer was put at the interface by hand. The potentials have no explicit long-range electrostatics. PET-MAD's energies favour large dipoles more than r²SCAN's do, so it probably exaggerates differences between layers. The slab's free faces can set its gap. The melt's height is fixed by an assumed volume for each oxide, which the added thickness mostly repeats.", "zero_of_the_shifts": "The blank only adds HfO₂ to HfO₂, which should shift nothing, yet its vacuum step lies 0.41 ± 0.05 V from that of the stack with no layer, for an unknown cause. So the zero of these shifts is unsure by about that much, and those from the blank were mostly more negative than the measured ones. This layer's mean shift is negative from the blank and positive from the stack with no layer, so the calculation doesn't show which way it moves a threshold.", "threshold_shift_of_all_cells_V": {"mean": -0.392, "standard_error": 0.086, "cells": 108, "mean_from_the_stack_with_no_layer": 0.01}, "r2SCAN": {"vacuum_step_hafnia_less_silica_eV": -2.749, "slab_gap_eV": 1.405, "highest_filled_state_shares": {"Si": 0.0, "O": 0.97, "Hf": 0.0, "W": 0.02}, "lowest_empty_state_shares": {"Si": 0.0, "O": 0.39, "Hf": 0.03, "W": 0.58}, "threshold_shift_V": 0.951, "largest_force_left_eV_per_angstrom": 0.085, "dopants": {"W": {"effective_coordination_number": 4.51, "oxygen_bond_angstrom": 1.835, "share_of_its_oxygens_on_Si": 0.16, "share_of_its_oxygens_on_Hf": 0.39}}, "strongest_Bragg_peak_of_the_outermost": {"Hf": 0.98, "Si": 0.49}, "fewest_bonds_to_cut_to_part_the_films": 4, "Si_O_Si_bridges": 44, "oxygens_on_one_Si": 8, "O_O_bonds": 0}, "structure_from_the_learned_potentials": {"cell_angstrom": [10.5, 10.5, 33.0], "elements": "Si O Si O O O O Si Si Si O Si Si O O O O O Si O O O Si Si O O Si O O Si Si O Si O O O O O Si O O Si O O O O O Si Si O O O O Si Si O O O O O O Si Si O O O O Si O Si O O O Hf Hf O Hf Hf O Hf Hf O O O O O O O O O Hf Hf Hf O O O O O O O Hf Hf Hf Hf O O O O Hf O O O Hf O O Hf O O O O O Hf O O O O O Hf O O O O Hf O Hf Hf Hf Hf O O O O O Hf O O O O O O O O W O O O O W O W W O O W O W O O O O O O W W O O O W O O O W O O W W O O O O O O", "tags": "111110010000110110011101010101100001001110000101001011000001110010111011222111211211211111222111121211121212111112122212112122121112111112111221111111111111111111111111111111111111111111111111", "positions_angstrom": [[6.352, 6.976, 9.576], [2.618, 4.998, 13.229], [0.613, 3.65, 10.469], [3.139, 0.721, 11.938], [7.258, 0.448, 9.797], [4.228, 0.771, 5.99], [3.615, 0.023, 8.345], [0.474, 6.734, 10.115], [8.544, 1.323, 6.106], [1.654, 8.799, 6.611], [7.317, 7.693, 6.088], [6.32, 3.353, 6.143], [7.15, 5.631, 12.254], [7.132, 3.227, 10.061], [10.498, 6.438, 8.532], [6.457, 6.045, 10.883], [10.038, 7.941, 10.785], [3.289, 8.769, 6.442], [4.272, 9.977, 6.96], [4.789, 6.98, 9.157], [0.526, 10.391, 11.996], [7.504, 6.903, 13.164], [1.027, 1.058, 5.822], [5.803, 2.977, 9.201], [3.034, 5.487, 8.007], [4.855, 1.925, 10.061], [7.544, 6.204, 6.73], [1.946, 7.214, 10.566], [8.376, 9.32, 7.971], [4.637, 1.156, 11.486], [8.266, 3.272, 11.209], [3.107, 3.1, 7.117], [0.102, 6.146, 6.952], [7.594, 2.522, 5.558], [7.888, 10.376, 5.691], [7.788, 2.375, 12.477], [9.104, 5.886, 6.423], [1.35, 9.315, 8.152], [1.608, 1.049, 11.49], [9.803, 10.398, 9.8], [9.635, 2.954, 10.411], [2.081, 4.222, 7.652], [1.308, 1.248, 7.427], [0.946, 4.78, 6.644], [2.177, 1.953, 5.044], [1.309, 2.66, 11.612], [8.712, 1.345, 7.751], [6.958, 9.81, 10.931], [7.343, 9.203, 6.691], [6.665, 4.953, 6.15], [6.966, 0.213, 17.059], [1.139, 9.95, 5.564], [5.626, 10.361, 11.663], [4.03, 5.55, 9.275], [8.544, 0.18, 8.875], [5.803, 9.532, 7.082], [6.145, 2.661, 7.621], [0.892, 7.412, 6.302], [7.179, 6.339, 8.309], [8.444, 4.775, 11.832], [1.373, 3.65, 9.026], [9.863, 9.529, 11.172], [2.012, 0.276, 8.539], [4.918, 3.121, 5.306], [0.406, 5.234, 10.844], [10.025, 1.533, 5.462], [1.692, 0.892, 9.913], [8.065, 7.436, 14.569], [5.094, 4.385, 9.015], [3.613, 2.255, 5.816], [3.462, 5.185, 10.729], [5.025, 2.209, 12.681], [2.001, 9.671, 26.107], [9.007, 8.0, 27.238], [0.268, 5.563, 25.629], [0.31, 6.187, 23.614], [9.072, 2.616, 25.025], [2.817, 6.838, 20.294], [9.017, 4.573, 26.135], [3.751, 4.458, 22.436], [5.658, 7.74, 23.275], [7.258, 6.754, 27.366], [5.515, 1.335, 23.446], [7.46, 1.074, 24.851], [5.505, 1.607, 26.812], [7.147, 6.27, 23.748], [7.513, 8.988, 23.671], [9.348, 10.461, 22.068], [7.744, 9.22, 19.606], [4.163, 5.123, 20.276], [3.748, 0.272, 26.645], [7.249, 0.271, 26.656], [5.505, 8.008, 27.231], [8.909, 5.416, 22.058], [3.766, 3.624, 24.501], [0.416, 9.682, 19.927], [1.776, 0.229, 22.296], [3.76, 9.194, 27.948], [4.538, 6.015, 17.733], [9.008, 1.603, 26.828], [7.351, 0.416, 22.901], [0.246, 6.094, 18.15], [3.857, 0.233, 22.919], [3.768, 5.566, 25.628], [2.301, 5.897, 22.113], [2.007, 1.607, 26.81], [1.918, 8.272, 21.464], [1.996, 7.101, 25.431], [7.533, 3.775, 22.149], [3.373, 1.073, 24.712], [8.496, 2.223, 22.975], [6.734, 1.878, 21.007], [1.888, 2.657, 25.012], [5.518, 4.58, 26.125], [8.465, 2.992, 17.602], [0.247, 0.269, 26.655], [5.498, 7.1, 25.425], [3.757, 6.752, 27.368], [5.421, 3.177, 18.998], [0.253, 9.189, 27.956], [9.671, 7.866, 21.499], [8.401, 6.582, 20.292], [7.247, 9.192, 27.956], [10.034, 4.815, 16.548], [2.017, 4.577, 26.126], [0.258, 6.749, 27.375], [7.296, 3.696, 24.535], [7.273, 5.564, 25.627], [0.202, 3.764, 24.436], [2.172, 6.805, 18.343], [1.702, 1.446, 16.546], [5.506, 9.672, 26.096], [5.789, 8.54, 20.266], [0.403, 8.732, 23.541], [0.508, 4.774, 21.998], [8.843, 7.418, 23.291], [5.571, 2.709, 24.989], [2.004, 8.003, 27.236], [6.97, 4.74, 20.351], [0.684, 3.23, 18.549], [0.27, 1.315, 24.874], [9.01, 7.096, 25.43], [9.001, 9.667, 26.11], [2.154, 7.52, 23.396], [9.3, 1.12, 19.22], [7.105, 7.5, 21.633], [5.54, 10.472, 19.421], [9.575, 7.57, 18.868], [7.965, 6.23, 15.671], [6.234, 4.59, 13.138], [4.092, 8.125, 19.203], [6.744, 4.792, 17.498], [6.173, 10.147, 15.677], [2.007, 3.437, 22.559], [1.546, 7.403, 13.298], [2.628, 9.365, 17.496], [9.544, 9.694, 17.235], [3.681, 7.648, 17.257], [8.338, 9.649, 11.815], [5.697, 5.111, 18.969], [0.41, 9.603, 21.868], [3.73, 8.851, 23.677], [6.735, 8.45, 10.094], [8.3, 4.473, 16.382], [3.998, 6.126, 23.715], [5.222, 1.624, 19.959], [6.524, 6.832, 19.22], [5.633, 9.755, 22.057], [9.715, 3.328, 20.931], [6.617, 0.868, 14.444], [5.627, 3.904, 22.597], [5.499, 3.078, 15.268], [6.326, 2.842, 13.782], [9.348, 9.707, 18.92], [3.658, 1.421, 18.529], [4.276, 7.145, 12.621], [4.579, 7.413, 21.545], [9.598, 2.988, 19.117], [3.992, 1.612, 21.249], [0.387, 7.192, 16.466], [1.303, 9.598, 15.055], [0.874, 7.963, 14.873], [0.9, 5.662, 20.192], [9.563, 7.997, 14.337], [3.058, 0.572, 17.076], [2.843, 6.318, 12.154], [9.147, 5.004, 19.012], [7.142, 8.706, 15.03], [4.386, 0.433, 15.801], [2.789, 7.371, 15.753], [5.089, 8.6, 16.638], [8.045, 3.534, 14.93]]}, "structure_after_r2SCAN": {"cell_angstrom": [10.5, 10.5, 33.0], "elements": "Si O Si O O O O Si Si Si O Si Si O O O O O Si O O O Si Si O O Si O O Si Si O Si O O O O O Si O O Si O O O O O Si Si O O O O Si Si O O O O O O Si Si O O O O Si O Si O O O Hf Hf O Hf Hf O Hf Hf O O O O O O O O O Hf Hf Hf O O O O O O O Hf Hf Hf Hf O O O O Hf O O O Hf O O Hf O O O O O Hf O O O O O Hf O O O O Hf O Hf Hf Hf Hf O O O O O Hf O O O O O O O O W O O O O W O W W O O W O W O O O O O O W W O O O W O O O W O O W W O O O O O O", "tags": "111110010000110110011101010101100001001110000101001011000001110010111011222111211211211111222111121211121212111112122212112122121112111112111221111111111111111111111111111111111111111111111111", "positions_angstrom": [[6.345, 7.035, 9.535], [2.642, 5.298, 13.267], [0.682, 3.71, 10.472], [3.179, 0.81, 11.97], [7.271, 0.483, 9.804], [4.228, 0.771, 5.99], [3.615, 0.023, 8.345], [0.514, 6.784, 10.084], [8.544, 1.323, 6.106], [1.654, 8.799, 6.611], [7.317, 7.693, 6.088], [6.32, 3.353, 6.143], [7.232, 5.765, 12.171], [7.187, 3.293, 9.997], [10.498, 6.438, 8.532], [6.446, 6.11, 10.846], [10.081, 7.972, 10.796], [3.289, 8.769, 6.442], [4.272, 9.977, 6.96], [4.786, 7.02, 9.116], [0.546, 10.439, 11.995], [7.635, 7.049, 13.048], [1.027, 1.058, 5.822], [5.831, 3.014, 9.184], [3.034, 5.487, 8.007], [4.905, 1.989, 10.104], [7.544, 6.204, 6.73], [1.999, 7.301, 10.457], [8.376, 9.32, 7.971], [4.683, 1.235, 11.527], [8.332, 3.402, 11.109], [3.107, 3.1, 7.117], [0.102, 6.146, 6.952], [7.594, 2.522, 5.558], [7.888, 10.376, 5.691], [7.886, 2.534, 12.416], [9.104, 5.886, 6.423], [1.35, 9.315, 8.152], [1.641, 1.094, 11.492], [9.814, 10.421, 9.796], [9.7, 3.044, 10.358], [2.081, 4.222, 7.652], [1.308, 1.248, 7.427], [0.946, 4.78, 6.644], [2.177, 1.953, 5.044], [1.343, 2.704, 11.617], [8.712, 1.345, 7.751], [6.969, 9.851, 10.936], [7.343, 9.203, 6.691], [6.665, 4.953, 6.15], [7.198, 0.423, 16.934], [1.139, 9.95, 5.564], [5.671, 10.439, 11.718], [4.052, 5.578, 9.239], [8.544, 0.18, 8.875], [5.803, 9.532, 7.082], [6.145, 2.661, 7.621], [0.892, 7.412, 6.302], [7.179, 6.339, 8.309], [8.512, 4.915, 11.705], [1.426, 3.658, 9.039], [9.887, 9.563, 11.17], [2.012, 0.276, 8.539], [4.918, 3.121, 5.306], [0.516, 5.299, 10.856], [10.025, 1.533, 5.462], [1.729, 0.899, 9.923], [8.277, 7.661, 14.378], [5.118, 4.419, 9.008], [3.613, 2.255, 5.816], [3.49, 5.237, 10.714], [5.09, 2.298, 12.735], [2.225, 10.018, 25.873], [9.231, 8.347, 27.004], [0.492, 5.91, 25.395], [0.53, 6.531, 23.382], [9.294, 2.956, 24.794], [3.024, 7.147, 20.079], [9.241, 4.921, 25.901], [3.971, 4.775, 22.188], [5.871, 8.069, 23.039], [7.482, 7.102, 27.132], [5.737, 1.653, 23.227], [7.685, 1.414, 24.624], [5.729, 1.955, 26.578], [7.372, 6.608, 23.519], [7.741, 9.336, 23.449], [9.571, 10.796, 21.84], [7.93, 9.503, 19.373], [4.368, 5.45, 20.083], [3.972, 0.619, 26.411], [7.473, 0.619, 26.422], [5.729, 8.355, 26.997], [9.127, 5.769, 21.828], [3.985, 3.966, 24.284], [0.642, 10.025, 19.697], [2.015, 0.554, 22.04], [3.984, 9.541, 27.714], [4.722, 6.317, 17.512], [9.232, 1.951, 26.594], [7.565, 0.749, 22.68], [0.45, 6.422, 17.916], [4.076, 0.565, 22.69], [3.992, 5.914, 25.394], [2.519, 6.211, 21.906], [2.231, 1.955, 26.576], [2.114, 8.582, 21.241], [2.22, 7.448, 25.197], [7.743, 4.12, 21.907], [3.581, 1.41, 24.468], [8.69, 2.558, 22.744], [6.926, 2.251, 20.754], [2.108, 3.005, 24.762], [5.742, 4.927, 25.891], [8.674, 3.268, 17.423], [0.471, 0.617, 26.421], [5.722, 7.447, 25.191], [3.981, 7.1, 27.134], [5.592, 3.528, 18.751], [0.477, 9.537, 27.722], [9.891, 8.217, 21.271], [8.606, 6.913, 20.066], [7.471, 9.54, 27.722], [10.329, 5.046, 16.356], [2.241, 4.925, 25.892], [0.482, 7.096, 27.14], [7.531, 4.046, 24.323], [7.497, 5.911, 25.393], [0.413, 4.111, 24.195], [2.356, 7.145, 18.13], [1.986, 1.793, 16.25], [5.731, 10.02, 25.862], [5.994, 8.867, 20.039], [0.636, 9.087, 23.317], [0.719, 5.095, 21.781], [9.058, 7.765, 23.058], [5.799, 3.066, 24.738], [2.228, 8.35, 27.002], [7.178, 5.062, 20.127], [0.894, 3.394, 18.396], [0.488, 1.66, 24.646], [9.234, 7.444, 25.196], [9.225, 10.014, 25.876], [2.384, 7.853, 23.161], [9.432, 1.408, 19.08], [7.321, 7.835, 21.415], [5.73, 10.797, 19.237], [9.797, 7.901, 18.662], [8.263, 6.508, 15.536], [6.344, 4.737, 13.097], [4.284, 8.448, 18.99], [6.997, 5.119, 17.306], [6.427, 10.363, 15.539], [2.224, 3.754, 22.368], [1.756, 7.766, 13.104], [2.845, 9.706, 17.272], [9.787, 10.045, 17.042], [3.854, 7.965, 17.051], [8.356, 9.678, 11.81], [5.915, 5.429, 18.713], [0.632, 9.936, 21.636], [3.951, 9.192, 23.457], [6.713, 8.505, 10.088], [8.588, 4.74, 16.184], [4.233, 6.458, 23.482], [5.416, 1.966, 19.722], [6.718, 7.153, 19.009], [5.851, 10.08, 21.839], [9.901, 3.661, 20.739], [6.921, 1.075, 14.329], [5.849, 4.225, 22.427], [5.832, 3.232, 15.283], [6.47, 2.987, 13.698], [9.553, 10.002, 18.718], [3.88, 1.764, 18.303], [4.411, 7.281, 12.458], [4.781, 7.746, 21.331], [9.793, 3.253, 18.937], [4.214, 2.0, 21.039], [0.551, 7.509, 16.25], [1.446, 9.934, 14.862], [1.05, 8.294, 14.658], [1.121, 5.969, 19.978], [9.75, 8.251, 14.075], [3.304, 0.906, 16.832], [2.946, 6.477, 12.052], [9.37, 5.318, 18.791], [7.37, 8.915, 14.891], [4.641, 0.681, 15.59], [2.963, 7.715, 15.55], [5.297, 8.868, 16.452], [8.344, 3.809, 14.746]]}, "notes_on_the_results": {"note": "This is one small cell. Its step scatters from cell to cell by 0.6 to 1.2 V, depending on the layer, so only the mean of many is a prediction. A state's shares are as the DFT code divides it among the atoms, and another division would give other shares. In 25 of the 108 cells in the mean, cutting 3 bonds or fewer would part the two films. The other 83 have a mean shift of −0.36 ± 0.10 V."}, "run_times": ["melt and quench of 2 cells with the learned potential PET-MAD, 64 runs (192 atoms): 2,823 to 6,207 s each on 4 vCPUs (AMD EPYC, Intel Xeon).", "r²SCAN relaxation, 128 runs (192 atoms): 179 to 1,510 s each on 16 vCPUs (AMD EPYC, Intel Xeon).", "HSE06 single point, 4 runs (192 atoms): 663 to 1,367 s each on 16 vCPUs (AMD EPYC, Intel Xeon)."]}